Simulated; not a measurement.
{"film": "amorphous MgSiO₃", "guest": "Rb", "charge": "+1", "method": "Plane-wave PAW DFT in our DFT code, at Γ, in fixed periodic cells with one added atom of the guest. Many starts were proposed by a learned potential, and r²SCAN found every structure here, with a cutoff of 330 eV, coarse grids and a held total spin. Energies are single points at those structures, with a free spin and the program's search for lower electronic states, in r²SCAN, r²SCAN+rVV10 and PBEsol at 570 eV, and in HSE06 and DD-PBE0 at 510 eV. (The cutoffs are smooth, and the program's warnings quote their upper ends, 10% higher.) Another method may prefer another site, spin or path than r²SCAN's. DD-PBE0 is PBE0 with 1/ε∞ of exact exchange, here 0.4. A full shell with a wide gap was tested for a magnetic state only in r²SCAN. There is no spin–orbit coupling, and no thermal or zero-point term. A cell's highest filled and lowest empty Kohn–Sham levels are given where they lie at the guest, shifted for its images, which can put them outside the gap.", "cells": "The film is modelled by 5 periodic cells, with no surface, which were chosen from 8 for a low energy and a wide gap. They were quenched from the melt, with springs to keep hot anions from pairing: 5 by the learned potential NEP89, under 1 GPa, at a median of about 9 K/ps. The learned potential PET-MAD-S 1.6 then annealed each briefly and kept whichever of 210 or more local disturbances lowered it, and r²SCAN+rVV10 relaxed it to zero stress. This record uses 2 of them.", "check_against_measurements": "This film and charge haven't been checked. In the method's main check, which it missed, singly charged ions' barriers in SiO₂ and As₂Se₃ were about a quarter too low. Six looser comparisons were from 56% too low to 31% too high, and four disputed or doubtful measurements were missed by factors of 2 to 9.", "known_errors": "Cells' barriers scatter by a median 21% of their mean. A missed chain leaves a barrier too high, and a missed site too low. Searched twice as hard from another seed, 11 barriers under 2.8 eV moved by a mean of 7% (37% at worst). Higher ones are usually too high: 11 moved by a mean of 12% (39% at worst), mostly downwards. The RPA, at r²SCAN's structures, differed from 113 full shells' barriers by a mean of 4%, and VASP's r²SCAN from 14 barriers by 1%. In cells four times as large, 9 barriers at charge +1 moved by a mean of 1.4%, and 3 other saddles weren't found again. Real films have rarer and deeper traps, and other defects, than a few small cells do.", "film_alone": {"atoms_in_a_cell": {"Mg": 22, "O": 66, "Si": 22}, "density_g_per_cm3": 2.81, "r²SCAN_permittivity_at_Γ_as_a_median_of_three_cells": {"static": 7.14, "optical": 2.53}, "gap_at_Γ_eV": {"r²SCAN": 4.49, "r²SCAN+rVV10": 4.39, "PBEsol": 3.8, "HSE06": 5.57, "DD-PBE0": 7.84}}, "definitions": "A cell's barrier is the highest top on the lowest chain of hops found that takes the guest from its lowest site to a site at least 10 Å away, and counts from the lowest site. The search, in r²SCAN, pulled the guest from the low sites in many directions, ran elastic bands between some of them, converged the saddles that mattered, and relaxed to both sides of each. The other methods were run only at the first site and r²SCAN's one or two highest tops, so they can miss their own highest. It's that atom's own barrier, with no field and no other defect. The charge is the whole cell's, and the barrier has no correction for its images. The film's strain energy is that of its atoms as they stand, with the guest taken away, over the untouched film. Its lasting change compares the last site with the first, each emptied and relaxed. Two of the film's atoms count as bonded up to 0.33 Å over their covalent radii's sum, unless both are Si, Ge, B or P and they share two or more N, O or C neighbours. A bond is listed as broken or made only if their distance also changes by over 0.5 Å, and a metal's contacts with metals, Si or Ge aren't listed.", "this_charge's_mean_energy_over_the_stablest_at_mid-gap_eV": {"r²SCAN": 0.0, "HSE06": 0.0}, "methods_spread_percent_of_r²SCAN's": 8, "methods_agree_on_the_cells'_order": true, "by_cell": {"cell 1": {"search": "8 paths that a learned potential proposed, 222 pulls and 9 bands met 95 sites and 45 converged saddles, in 9,993 force calls, of which the last 4,952 gained little or nothing.", "r²SCAN": {"lowest_site": {"film's_bonds_changed": {"broken": {"Mg–O": 2}, "made": {"Mg–O": 3}}, "neighbours_Å": "O 2.70, O 2.74, O 2.77, O 2.91, O 2.95, O 3.02, O 3.17, O 3.31", "guest's_Bader_charge_e": 0.85, "cell's_moment_μB": 0, "highest_filled_level": {"over_the_film's_valence_edge_eV": -0.61, "share_on_the_guest": 0.0}, "film's_strain_energy_eV": 0.67, "atoms_within_3.6_Å_of_the_guest_xyz": "O -0.83 -0.29 -2.55; O 1.59 -2.21 0.38; O 2.65 0.83 0.04; O -0.68 0.58 2.77; O -1.08 -2.11 1.77; O 0.92 2.79 0.70; Mg 0.98 -2.09 2.13; O 1.75 -0.31 2.62; O -1.54 2.28 -1.84; Mg -2.22 -0.72 2.49; Mg -0.53 3.37 -0.55; Si 2.48 2.31 0.69; Si -1.83 1.01 -2.79; O -3.33 -1.03 -0.16; Mg -2.46 -1.58 -1.99; Mg -0.39 2.63 2.38"}, "highest_top": {"distance_from_the_lowest_site_Å": 10.3, "film's_bonds_changed_since_then": {"broken": {"Mg–O": 10}, "made": {"Mg–O": 7}}, "neighbours_Å": "O 2.56, O 2.56, O 2.61, O 2.66, O 2.80, O 2.94, O 3.10, O 3.31", "guest's_Bader_charge_e": 0.84, "cell's_moment_μB": 0, "film's_strain_energy_eV": 3.3, "atoms_within_3.6_Å_of_the_guest_xyz": "O -1.13 2.28 0.31; O 1.54 -1.27 -1.61; O 1.54 1.95 0.83; O -1.85 -1.71 -0.83; O -2.36 -0.42 1.45; O 1.53 -2.43 0.65; Si 2.48 -1.57 -0.41; Si 0.27 2.98 0.71; Si -2.95 -0.86 0.00; O 3.05 -0.31 0.47; O -3.10 0.56 -0.82; O -0.83 2.02 -2.49; Mg 2.46 0.86 2.19; Mg -0.93 -3.31 0.09"}, "hops": [{"top_eV": 2.59, "neighbours_at_the_top_Å": "O 2.58, O 2.62, O 2.72, Mg 2.75, O 2.77, O 2.78, O 2.79, O 3.00, O 3.06", "next_site_eV": 0.4, "neighbours_there_Å": "O 2.78, O 2.81, O 2.82, O 2.85, O 2.89, O 2.98, O 3.04, O 3.22, O 3.45", "guest_moves_Å": 4.8, "film's_largest_move_Å": 1.7, "lesser_sites_passed": 4}, {"top_eV": 1.73, "neighbours_at_the_top_Å": "O 2.60, O 2.67, O 2.69, O 2.70, O 2.73, O 2.81, O 2.88, O 3.19", "next_site_eV": 1.24, "neighbours_there_Å": "O 2.56, O 2.65, O 2.69, O 2.77, O 2.83, O 2.87, O 2.89, O 3.08, O 3.37", "guest_moves_Å": 3.3, "film's_largest_move_Å": 1.0, "lesser_sites_passed": 1}, {"top_eV": 1.71, "neighbours_at_the_top_Å": "O 2.52, O 2.72, O 2.73, O 2.75, O 2.79, O 3.29", "next_site_eV": 1.51, "neighbours_there_Å": "O 2.56, O 2.78, O 2.80, O 2.84, O 2.85, O 2.93, O 3.03, O 3.14, O 3.25, O 3.29, O 3.38, Mg 3.45", "guest_moves_Å": 1.7, "film's_largest_move_Å": 1.1, "lesser_sites_passed": 1}, {"top_eV": 3.55, "neighbours_at_the_top_Å": "O 2.56, O 2.56, O 2.61, O 2.66, O 2.80, O 2.94, O 3.10, O 3.31", "next_site_eV": 2.95, "neighbours_there_Å": "O 2.51, O 2.69, O 2.75, O 2.84, O 2.85, O 2.92, Si 2.98, O 3.01, O 3.06", "guest_moves_Å": 4.4, "film's_largest_move_Å": 2.7, "lesser_sites_passed": 4}], "film's_bonds_changed_at_the_end": {"broken": {"Mg–O": 9}, "made": {"Mg–O": 6}}, "lasting_change_in_the_film_eV": -0.15}}, "cell 2": {"search": "4 paths that a learned potential proposed, 231 pulls and 7 bands met 73 sites and 33 converged saddles, in 9,672 force calls, of which the last 4,726 gained little or nothing.", "r²SCAN": {"lowest_site": {"film's_bonds_changed": {"broken": {"Mg–O": 8}, "made": {"Mg–O": 10}}, "neighbours_Å": "O 2.53, O 2.80, O 2.83, O 2.85, O 2.88, O 2.89, O 3.16, O 3.32", "guest's_Bader_charge_e": 0.86, "cell's_moment_μB": 0, "highest_filled_level": {"over_the_film's_valence_edge_eV": -0.29, "share_on_the_guest": 0.01}, "film's_strain_energy_eV": 0.01, "atoms_within_3.6_Å_of_the_guest_xyz": "O -0.70 -0.04 2.43; O 2.23 1.68 -0.17; O -1.41 1.76 -1.71; O 2.33 -1.63 0.10; O -1.45 -2.06 -1.39; O 1.38 -1.27 -2.20; O 0.07 3.16 -0.02; Si 1.52 2.81 0.77; O -1.03 -2.61 1.79; Si -1.60 -1.30 2.71; Si 2.81 -1.33 -1.43; O 1.19 2.36 2.27; Mg 0.60 0.01 -3.48; Mg -2.57 -2.42 0.29; Mg 0.24 -3.11 -1.70; Si -1.30 3.19 -0.95"}, "highest_top": {"distance_from_the_lowest_site_Å": 8.7, "film's_bonds_changed_since_then": {"broken": {"Mg–O": 12}, "made": {"Mg–O": 6, "Si–O": 1}}, "neighbours_Å": "O 2.47, O 2.55, O 2.57, O 2.72, O 2.72, O 2.85, O 3.22", "guest's_Bader_charge_e": 0.85, "cell's_moment_μB": 0, "film's_strain_energy_eV": 2.42, "atoms_within_3.6_Å_of_the_guest_xyz": "O 0.01 -0.89 2.30; O -1.29 2.20 0.03; O 0.24 -1.83 -1.78; O 1.11 -2.42 0.58; O -0.06 1.43 -2.32; O 2.34 1.10 -1.21; Si 0.19 -2.96 -0.62; Si -0.84 2.60 -1.45; Si 1.50 -1.87 2.12; O 1.75 2.53 0.94; O -1.28 -3.04 0.08; Si 1.55 1.24 -2.64; Mg -0.28 2.94 1.65; Si -0.87 0.04 3.27; Mg -2.91 1.54 1.18; O 2.42 -0.57 2.53"}, "hops": [{"top_eV": 0.58, "neighbours_at_the_top_Å": "O 2.55, O 2.65, O 2.89, O 2.91, O 3.05, O 3.11, Mg 3.20, O 3.45", "next_site_eV": 0.09, "neighbours_there_Å": "O 2.65, O 2.86, O 2.92, O 2.92, O 2.93, O 3.02, O 3.04, O 3.35, O 3.46", "guest_moves_Å": 3.3, "film's_largest_move_Å": 0.3}, {"top_eV": 2.45, "neighbours_at_the_top_Å": "O 2.67, O 2.67, O 2.68, O 2.69, O 2.72, O 2.90, O 3.33, O 3.44", "next_site_eV": 1.17, "neighbours_there_Å": "O 2.56, O 2.60, O 2.67, O 2.77, O 2.88, O 2.98, O 3.02, O 3.34, O 3.37", "guest_moves_Å": 3.1, "film's_largest_move_Å": 3.9}, {"neighbours_at_the_top_Å": "O 2.47, O 2.55, O 2.57, O 2.72, O 2.72, O 2.85, O 3.22", "next_site_eV": 1.87, "neighbours_there_Å": "O 2.66, O 2.69, O 2.75, O 2.89, O 2.95, O 2.96, O 3.02, O 3.33, O 3.42", "guest_moves_Å": 5.7, "film's_largest_move_Å": 1.1, "lesser_sites_passed": 4}], "film's_bonds_changed_at_the_end": {"broken": {"Mg–O": 11}, "made": {"Mg–O": 6}}, "lasting_change_in_the_film_eV": 1.55}}}, "doubts": ["Some of these results are doubtful; see the notes after them."], "notes_on_the_results": {"doubts": ["In cell 2 the guest leaves the film damaged, so a lower way probably exists, which may be a collective one."]}, "run_times": ["further relaxations at one charge, in r²SCAN at the searches' cutoff, in our DFT code, 2 runs (111 atoms): 44 to 55 s each on one H100.", "a stretch of the search for hops, in r²SCAN at the searches' cutoff, in our DFT code, 4 runs (111 atoms): 275 to 566 s each on one H100.", "searches for saddles and their ends with a learned potential, and not DFT, 4 runs (111 atoms): 78 to 304 s each on one shared H100.", "saddles from proposed paths, in r²SCAN at the searches' cutoff, in our DFT code, 2 runs (111 atoms): 63 to 172 s each on one H100.", "bands that could complete a lower chain, in r²SCAN at the searches' cutoff, in our DFT code (111 atoms): 65 s on one H100.", "single points in r²SCAN, with the search for lower states, in our DFT code, 7 runs (110 to 111 atoms): 91 to 395 s each on 8 vCPUs (AMD EPYC 9755).", "single points in r²SCAN, then r²SCAN+rVV10, then PBEsol, with the search for lower states, in our DFT code, 4 runs (111 atoms): 75 to 97 s each on 8 vCPUs (AMD EPYC 9755).", "single points in HSE06, then DD-PBE0, with the search for lower states, in our DFT code, 4 runs (111 atoms): 14 to 18 s each on one H100.", "relaxations of the film with the guest taken out, in r²SCAN at the searches' cutoff, in our DFT code, 2 runs (110 atoms): 215 to 432 s each on 4 vCPUs (AMD EPYC 9755)."]}